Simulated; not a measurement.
{"formula": "MnCoIr2", "space_group": "I-4m2", "property": "magnetic ground state among collinear orders", "method": {"name": "r²SCAN", "program": "dft", "known_error": "On metals of V to Ni other than oxides and halides in our tests, it told rightly whether a magnet has a net moment or is an antiferromagnet in 82 of 96, made strong magnets' net moments 14% too large on average, and gave moments to 13 of 22 that have no magnetic order. Its competing phases and elements may have used any of our builds. Put on one zero, their energies agreed within 0.13 meV per atom in nine of ten, but about one magnetic run in fifty ended in another state."}, "notes": ["The moments are spins alone, and a site's is that within a sphere whose radius is about 0.4 of its atom's shortest bond.", "A label such as Ir2 counts that element's sites, in the structure's order.", "The values with spin–orbit coupling rest on a further run, with no atom moved and the spins started along c. All the others leave it out.", "r²SCAN puts the magnetic metals Cr, Fe and Co too low in energy beside many of their compounds, so one that has been made can seem unstable, most of all where that element is among its competing phases.", "Plain r²SCAN's moments in the antiferromagnetic metals that we tested were about right where the measured ones are large, but 1 to 2 μB too high where those are about 2 μB or less. Plain r²SCAN also gives moments, small or large, to many metals that have no magnetic order."], "caution": "Some of these results are doubtful; see the notes after them.", "structure": {"cell": {"a": 3.701, "c": 7.702}, "sites": [["Mn", "2a", 0, 0, 0], ["Co", "2c", 0, 0.5, 0.25], ["Ir", "2b", 0, 0, 0.5], ["Ir", "2d", 0, 0.5, 0.75]], "relaxed_in": "r²SCAN", "starting_structure": "a calculated one from the Alexandria database"}, "values": {"magnetic_order": "antiferromagnetic", "kind_of_order_is_decided_in_this_method": true, "net_moment_μB_per_formula_unit": 0.0, "site_moments_μB": {"Mn": [3.43, -3.43], "Co": [1.72, -1.72], "Ir2": [0.25, -0.25]}, "with_spin_orbit": {"sizes_of_spin_moments_μB": {"Mn": 3.43, "Co": 1.67, "Ir": {"from": 0.02, "to": 0.21}}}, "without_it_on_the_same_k_points": {"sizes_of_spin_moments_μB": {"Mn": 3.43, "Co": 1.7, "Ir": {"from": 0.01, "to": 0.23}}}, "list_of_orders": [{"order": "the ground state's order (spins opposed in half of the Co–Mn pairs at 2.67 Å, none of the Co–Co pairs at 3.72 Å and half of the Co–Mn pairs at 6.06 Å)", "energy_meV_per_magnetic_atom": -42}, {"order": "spins opposed in half of the Co–Mn pairs at 2.67 Å, all of the Co–Co pairs at 3.72 Å and half of the Co–Mn pairs at 6.06 Å", "energy_meV_per_magnetic_atom": -38}, {"order": "spins opposed in 1/4 of the Co–Mn pairs at 2.67 Å, half of the Co–Co pairs at 3.72 Å and 1/4 of the Co–Mn pairs at 6.06 Å", "energy_meV_per_magnetic_atom": -34}, {"order": "parallel spins", "energy_meV_per_magnetic_atom": 0}, {"order": "Co opposed to Mn (spins opposed in all of the Co–Mn pairs at 2.67 Å, none of the Co–Co pairs at 3.72 Å and all of the Co–Mn pairs at 6.06 Å)", "energy_meV_per_magnetic_atom": 56}]}, "ground_state": {"method": "r²SCAN", "program": "dft", "energy_above_hull_meV_per_atom": 119}, "notes_on_the_results": {"notes": ["By their coarse meshes of k-points, the list's energies can be several meV off.", "Spins are opposed in half of the Co–Mn pairs at 2.67 Å and in none of the Co–Co pairs at 3.70 Å. The spins form alternating (100) layers, 1.9 Å apart.", "This is the lowest state found from ten collinear starts. The list's distances and energies, per Mn or Co atom, are from rougher runs with fewer k-points, on the structure relaxed from parallel spins. With the two compared states relaxed and with the full k-points, this state lies 58 meV per Mn or Co atom below parallel spins. The list leaves out further states, from −26 up.", "By our own fit to the orders' energies, the couplings compete. So a non-collinear order, which this search leaves out, may be lower.", "In its magnetic order, a distortion strains the crystal by up to 2.2% and shifts atoms by up to 0.03 Å, which is averaged out in the structure that is given."]}}